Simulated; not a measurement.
{"formula": "Ta3W", "space_group": "Fm-3m", "property": "electron–phonon coupling and superconductivity", "method": {"name": "Harmonic phonons and their coupling to the electrons by linear response in r²SCAN, without spin–orbit coupling, and then the isotropic Eliashberg equations, with an assumed μ* of 0.13, the conventional value (arXiv:cond-mat/9604124), which we take at the phonons' root mean square energy", "program": "dft", "known_error": "In our tests on 39 superconductors it gave 0.3 to 5.5 times the measured transition temperature, and typically 1.3 times, on 20 its λ was typically 1.5 times the value inferred from experiment, and a few metals that hardly superconduct, or don't, got transitions of up to 12 K."}, "notes": ["The mesh of phonons stands for a supercell 14 Å wide. The electrons' smearing of 0.4 eV, with which the phonons were calculated, can hide a weak charge-density wave.", "Spin–orbit coupling is left out, which may matter with Ta and W.", "Our own script gets the gap at 0 K, which is Δ and not 2Δ, from the isotropic transition by Mitrović's fit, the coherence length from that gap, and the penetration depth from λ and the plasma energy, as means over directions for a crystal without defects."], "caution": "The crystal's structure or ground state is in some doubt; see the notes after the results.", "values": {"electron_phonon_coupling_lambda": 0.65, "lambda_by_the_element_that_moves": {"Ta": 0.49, "W": 0.16}, "three_lowest_branches_share_of_lambda_percent": 36, "most_strongly_coupled_share_of_the_zone_that_gives_half_of_lambda_percent": 47, "superconducting_temperature_K": 3.1, "superconducting_temperature_at_other_mu_star_K": {"0.10": 4.4, "0.16": 2.1}, "superconducting_temperature_anisotropic_K": 3.3, "superconducting_temperature_by_mcmillans_formula_K": 3.4, "superconducting_temperature_by_allen_and_dynes_formula_K": 3.5, "superconducting_gap_meV": 0.48, "gap_spread_percent": 28, "london_penetration_depth_nm": 30, "coherence_length_nm": 180, "sommerfeld_coefficient_with_phonon_enhancement_mJ_per_K2_per_mol_of_formula_units": 15, "states_of_both_spins_at_fermi_level_per_eV_per_atom": 0.97, "plasma_energy_eV": 8.4, "root_mean_square_fermi_speed_1e6_m_per_s": 0.69, "coupling_weighted_logarithmic_mean_phonon_energy_meV": 14, "coupling_weighted_root_mean_square_phonon_energy_meV": 16, "lambda_times_mean_square_phonon_energy_meV2": 160, "phonon_energy_below_which_half_of_lambda_lies_meV": 15, "highest_phonon_energy_meV": 22}, "structure": {"cell": {"a": 6.526}, "sites": [["Ta", "4a", 0, 0, 0], ["Ta", "8c", 0.25, 0.25, 0.25], ["W", "4b", 0.5, 0.5, 0.5]], "relaxed_in": "r²SCAN", "starting_structure": "an ordered model of a disordered alloy, made by putting other elements into a structure from the Materials Project or the Crystallography Open Database and relaxing it with the learned potential PET-OMat"}, "ground_state": {"method": "r²SCAN", "program": "dft", "energy_above_hull_meV_per_atom": 24, "magnetic_order": "none"}, "notes_on_the_results": {"notes": ["The anisotropic transition temperature is from equations that let the gap vary over the Fermi surface, and follow the density of states away from the Fermi level. At a quarter of that temperature, the middle 90% of the states at the Fermi level have gaps of 0.42 to 0.56 meV, a spread of 28% of their mean.", "With an eighth of the points on the mesh for the Fermi surface, λ comes out 2% higher, and the transition 0.2 K higher. The full mesh's density of states is within 3% of the converged one. The phonons' own mesh wasn't refined. The phonons were calculated directly at none of the wavevectors that would double the primitive cell, so an instability there could be missed.", "The remaining notes are on the crystal's structure and ground state.", "The crystal lies 24 meV per atom above another structure of this formula, one from Alexandria in space group Immm."]}, "run_times": {"this_property": ["r²SCAN single point (4 atoms, 5×5×5 k-mesh): 4 s on 4 vCPUs (AMD EPYC).", "r²SCAN relaxation, 2 runs (4 atoms): 5 s (8×8×8 k-mesh, 4 steps) and 8 s (15×15×15 k-mesh, 3 steps) on 4 vCPUs (AMD EPYC).", "r²SCAN DFPT electron–phonon coupling with its ground state, Boltzmann resistivity and Eliashberg equations (4 atoms, 9×9×9 k-mesh, 3×3×3 q-mesh, 22×22×22 fine k- and q-mesh): 11 min on 16 vCPUs (AMD EPYC).", "Together these used 3.0 vCPU-hours."]}}